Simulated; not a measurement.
{"formula": "Sr3In4Bi4", "space_group": "Immm", "property": "optical response and colour of a metal", "method": {"name": "r²SCAN+rVV10", "program": "dft", "known_error": "In our tests on 21 metals, its reflectance near 633 nm missed the measured one by 4 percentage points in the median, but by 19 to 28 in copper, TiN and AuAl₂, and in an earlier test by 38 in VN."}, "notes": ["The spectrum is that of independent particles, without local fields or spin–orbit coupling. The free electrons' damping isn't calculated, but taken as 0.1 eV. The transitions between bands are smeared by 0.1 eV, and their lifetimes, which would smooth peaks and dips, are left out.", "A reflectance is a flat surface's at normal incidence, and the colour is that of its mirror reflection in daylight. They and ε are means over polarisations. The film is free-standing and has that mean ε, and the sunlight is AM1.5G. The sphere is far smaller than the wavelength, and a value for a range is a mean over photon energy. The dip is the lowest clear local minimum from 390 to 750 nm, and its place is only rough.", "The lowest plasmon is taken as the first energy at which ε₁ rises through zero with an ε₂ under 2, or under 5 if that zero is sharp. The strongest peak of energy loss can lie far higher. Over 8 eV ε₁ often grazes zero, so the plasmon can be many eV wide, and another zero could have counted. Its energy hasn't been tested against measurement."], "structure": {"cell": {"a": 4.6, "b": 9.783, "c": 16.175}, "sites": [["Sr", "2a", 0, 0, 0], ["Sr", "4j", 0.5, 0, 0.3845], ["In", "8l", 0, 0.2895, 0.3186], ["Bi", "4h", 0, 0.219, 0.5], ["Bi", "4i", 0, 0, 0.2178]], "relaxed_in": "r²SCAN+rVV10", "starting_structure": "a calculated one from the Alexandria database"}, "values": {"unscreened_plasma_energy_of_free_electrons_eV": 3.19, "least_unscreened_plasma_energy_over_polarisations_eV": 2.46, "polarisation_of_plasmon_and_onset": "along a", "lowest_plasmon_eV": 11.4, "interband_onset_eV": null, "reflectance_percent": {"450 nm": 56, "550 nm": 53, "633 nm": 52, "650 nm": 52}, "permittivity_at_633_nm": {"ε1": 3.6, "ε2": 21}, "dip_in_reflectance": {"wavelength_nm": 700, "reflectance_percent": 51}, "interband_ε2": {"0.5 eV": 34, "0.75 eV": 34, "1 eV": 27, "1.25 eV": 29, "1.5 eV": 23, "2 eV": 21, "3 eV": 16, "5 eV": 5.3}, "colour_CIELAB": {"L*": 78, "a*": 1, "b*": -3, "C*": 3}, "sunlight_absorbed_by_an_opaque_piece_percent": 44, "daylight_through_a_10_nm_film_percent": 21, "width_of_hyperbolic_range_eV": 0.0, "absorption_of_a_small_sphere_in_water_um2_per_um3": {"400 to 700 nm": 13, "700 to 1350 nm": 5.5}, "mean_interband_ε2_from_800_to_2500_nm": 29}, "ground_state": {"method": "r²SCAN+rVV10", "program": "dft", "energy_above_hull_meV_per_atom": 67, "magnetic_order": "none"}, "notes_on_the_results": {"notes": ["The free electrons' plasma energy is 3.19 eV (3.5 along a, 3.4 along b and 2.5 along c). The plasmon is given for light polarised along a, where the crystal conducts best. That polarisation's ε₁ first rises through zero at 0.92 eV, but with an ε₂ of 23 that is too damped to count as a plasmon. The lowest zero that is sharp, or has little loss, is the plasmon at 11.40 eV.", "For light polarised along a, the ε₂ of the transitions between bands is already over 1 at 0.3 eV, the lowest energy that is looked at, so no onset is given. A clear window, in which it stays under 1 just above the plasmon, is looked for only where the plasmon lies under 5 eV.", "At 633 nm, by axis, ε is 3.9 + 13i along a, −2.6 + 23i along b and 9.6 + 27i along c. Depending on the polarisation, it reflects 43% along a, 58% along b and 54% along c, a contrast of 15 points.", "The absorption of a small sphere of it in water has no strong, clear peak between 0.5 and 5 eV, but rises to 96 μm² per μm³ by 5 eV. The sphere's plasmon needs ε₁ near −3.5 and a small ε₂.", "From 1.66 eV to 2.89 eV, ε₁ is negative for one polarisation and positive for another, and that is the widest of several such stretches. But to count as hyperbolic it has to be larger in size than ε₂ in both, and no such range is 0.05 eV wide. Within that stretch it comes nearest at 2.70 eV, where ε is 6.2 + 18i along a, −5.7 + 17i along b and −5.6 + 22i along c."]}, "run_times": {"this_property": ["r²SCAN+rVV10 single point with independent-particle optics (11 atoms, 192 k-points, 96-point k-mesh for the optics, 184 bands, k·p interpolation between the k-points): 55 s on 16 vCPUs (AMD EPYC)."]}}